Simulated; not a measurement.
{"formula": "Li3P7", "space_group": "P2_12_12_1", "property": "point defect", "of": {"defect": "Li vacancy", "site": ["Li", "4a", 0.0977, 0.801, 0.8093]}, "method": {"name": "r²SCAN supercell at one k-point, searched from several starting structures in PBEsol, corrected for its size, and set against HSE06's band edges", "program": "VASP 6.6.1, with our DFT code for the band edges and the permittivity, and pydefect 0.10.1 for the correction"}, "notes": ["The remaining notes are on the crystal's structure and ground state.", "The gap in r²SCAN is typically 20 to 30% too narrow, by our tests."], "caution": "Some of these results are doubtful; see the notes after them.", "values": {"stable_charges": null, "transition_levels": null, "formation_energy_with_fermi_level_at_valence_band_top_eV": null, "formation_energy_with_fermi_level_in_mid_gap_eV": null}, "structure": {"cell": {"a": 7.625, "b": 9.831, "c": 10.536}, "sites": [["Li", "4a", 0.0703, 0.0255, 0.0147], ["Li", "4a", 0.0977, 0.801, 0.8093], ["Li", "4a", 0.1508, 0.6929, 0.3161], ["P", "4a", 0.0334, 0.9298, 0.2343], ["P", "4a", 0.0339, 0.9436, 0.566], ["P", "4a", 0.0945, 0.6334, 0.0048], ["P", "4a", 0.1265, 0.2816, 0.0046], ["P", "4a", 0.1366, 0.0483, 0.3882], ["P", "4a", 0.1841, 0.4287, 0.6178], ["P", "4a", 0.218, 0.3747, 0.1805]], "relaxed_in": "r²SCAN", "starting_structure": "a calculated one from the Materials Project"}, "ground_state": {"method": "r²SCAN", "program": "our DFT code", "energy_above_hull_meV_per_atom": 3, "magnetic_order": "none"}, "notes_on_the_results": {"notes": ["Charges from +3 to −1 were calculated, in a supercell of 80 atoms whose images lie 12.4 Å apart. There, at one mean-value k-point, away from Γ, VASP relaxed ten defect structures with PBEsol, and then, with r²SCAN, the best at each charge that the defect held. A relaxation stops, often at its first step in the second functional, once it is predicted to gain under 4 meV more in the first or 8 meV in the second, and that gain is counted. One that runs out of steps may have up to 50 meV left. The size correction (after Kumagai and Oba) uses a static permittivity of 9.1 to 10.4 by axis. Of three sites it is on the one that is lowest at a charge of +1, by 0.04 and 0.09 eV in PBEsol. Its other charges were started only there, and on another site its levels may differ.", "The band edges are HSE06's, by our DFT code, 2.5 eV apart. Aligned by the mean electrostatic potential, HSE06's valence-band top lies 0.27 eV below r²SCAN's, and its conduction-band bottom 0.18 eV above r²SCAN's, whose gap is 2.08 eV with the supercell's settings. Unless it is said below, a deep level stays put while those edges move, so its depth changes by that edge's shift.", "The defect's levels aren't settled, since at a charge of +3 the whole cell rearranged. Started from the same rearrangement, the perfect supercell gains nothing that matters in PBEsol, so the rearrangement is the defect's own, and reaches too far for this cell.", "The study goes on without counting those runs of the defect, so none of the numbers below is settled. That leaves no calculated state at a charge of +3, though one there may be stable. It may lie far lower, so any formation energy below may be far too high, and any charge beyond those that were calculated is a guess. As the Fermi level rises through the gap, the defect's charge goes from 0 to −1. (0/−1) isn't settled: at a charge of 0, no state was found that holds its hole, but with a calculated band mass of 1.8 free-electron masses that would be bound too tightly for a hydrogen-like model. It isn't known whether the defect can turn positive.", "At a charge of −1, its 5 nearest P (at first 2.60 to 2.96 Å away) move by under 0.05 Å on average, and its nearest Li (at first 3.10 Å away) moves about 0.2 Å inwards.", "Formation energy, not settled: 0.26 eV with the Fermi level in mid-gap (1.29 eV or less at the valence-band top and −1.01 eV at the conduction-band bottom), under the conditions of growth that favour the defect most, with a chemical potential, counted from the element at 0 K, of −1.26 eV for Li, in equilibrium with solid LiP₂ (structure by analogy) and solid Li₃P₁₁ from OQMD. Where the energy is below zero, the defect would form until it had moved the Fermi level. These energies put the crystal 3 meV per atom above its competing phases of other formulas, which is within the functional's error, so it is taken as level with them, which narrows the chemical potentials' range or fixes them.", "At a charge of +3 at least one starting structure didn't settle, or rearranged the whole cell, and is left out.", "These further numbers aren't settled. With a calculated band mass of 1.8 free-electron masses, a hydrogen-like model would bind the hole at a charge of 0 by roughly 0.25 eV, though it doesn't hold for so tight an orbit."], "on_the_method": {"known_error": "This sort of defect wasn't checked systematically, but donors' levels deeper than 0.1 eV were 0.4 eV from measured ones on average, and anion vacancies' 0.6 eV; formation energies were 0.5 eV off for Schottky and Frenkel pairs, nearly all in halides, and a like calculation of neutral oxygen vacancies was 0.8 eV off."}}, "run_times": {"this_property": ["Our DFT code, r²SCAN single point (40 atoms, 3×3×3 k-mesh): 8 s on 16 vCPUs (AMD EPYC).", "Our DFT code, HSE06 single point with band energies (40 atoms, 3×3×3 k-mesh, bands at 3 k-points): 4.7 min on 32 vCPUs (AMD EPYC).", "Our DFT code, r²SCAN single point with band energies (40 atoms, 36 k-points, bands at 4 k-points): 13 s on 16 vCPUs (AMD EPYC).", "Our DFT code, r²SCAN DFPT Γ-point phonons, permittivity and Born charges with their ground state (40 atoms, 24 k-points, further k-points of its own for the field's response): 3.8 min on 16 vCPUs (AMD EPYC).", "pydefect, finite-size charge corrections, 9 runs: 2 to 3 s each on 4 vCPUs, summing to 19 s.", "Its runs, timed or not, include those on the perfect crystal, and any on an element, but not those behind its hull of competing phases."]}}